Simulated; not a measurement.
{"formula": "CsGeSb", "space_group": "P3m1", "property": "relaxed structure and formation energy", "method": {"name": "r²SCAN+rVV10", "program": "dft"}, "notes": ["A learned potential took the relaxation's first steps, and DFT finished it. No distortion of lower symmetry was looked for, except any that an order of spins or orbitals brings, so the crystal may be unstable against one.", "The values with spin–orbit coupling rest on a further run, with no atom moved. All the others leave it out.", "The hull is built from a list of measured and predicted phases of these elements, in the same method. Most of those were relaxed by a learned potential and then loosely by DFT, which in a few left the potential's cell as it was.", "The formation energy is relative to bcc Cs, diamond Ge and rhombohedral Sb.", "Our list of phases has no other structure of this formula, so none was compared.", "Its two gaps alone don't show whether spin–orbit coupling has inverted the bands.", "With spin–orbit coupling a gap in r²SCAN+rVV10 is usually too narrow, unless the bands are inverted, so it needn't be nearer the real one than the gap without."], "caution": "Some of these results are doubtful; see the notes after them.", "structure": {"cell": {"a": 4.25, "c": 6.779}, "sites": [["Cs", "1a", 0, 0, 0], ["Ge", "1b", "1/3", "2/3", 0.3833], ["Sb", "1c", "2/3", "1/3", 0.5683]], "relaxed_in": "r²SCAN+rVV10", "before_relaxation": {"source": "a calculated one from the Alexandria database", "space_group": "P3m1", "cell": {"a": 4.344, "c": 6.842}, "sites": [["Cs", "1a", 0, 0, 0], ["Ge", "1b", "1/3", "2/3", 0.3854], ["Sb", "1c", "2/3", "1/3", 0.5695]]}}, "values": {"formation_energy_eV_per_atom": -0.34, "energy_above_hull_meV_per_atom": 75, "cohesive_energy_eV_per_atom": 2.89, "band_gap_eV": 0.25, "gap_is_direct": false, "least_direct_gap_eV": 0.3, "density_g_per_cm3": 5.13, "volume_Å3_per_atom": 35.35, "magnetic_order": "none", "formation_energy_with_spin_orbit_eV_per_atom": -0.341, "band_gap_with_spin_orbit_eV": 0.1, "least_direct_gap_with_spin_orbit_eV": 0.13, "dimensions_of_bonding": 3, "is_polar": true, "nearest_neighbours_Å": {"Ge–Sb": 2.76, "Cs–Ge": 3.57}, "neighbours": {"Cs": "3 Ge at 3.57 Å, 3 Sb at 3.82 Å and 6 Cs at 4.25 Å [3 more Sb at 4.57 Å]", "Ge": "3 Sb at 2.76 Å and 3 Cs at 3.57 Å", "Sb": "3 Ge at 2.76 Å and 3 Cs at 3.82 Å [3 more Cs at 4.57 Å]"}, "lowest_mixture_of_other_formulas": [{"formula": "CsSb", "space_group": "P2_1/c", "share_of_atoms": 0.667, "formation_energy_eV_per_atom": -0.623, "structure_is_from": "the Materials Project"}, {"formula": "Ge", "share_of_atoms": 0.333}], "energy_above_that_mixture_meV_per_atom": 75}, "notes_on_the_results": {"notes": ["With a gap as narrow as this crystal's, r²SCAN+rVV10 can put the wrong valley lowest, as it does in Ge.", "No moments survive from a start with parallel spins.", "The band gap is indirect, from a point near k = (0.05, 0.01, 0.49) to a point near k = (0.02, 0.02, 0.5). At their nearest, the two edges' k-points lie 0.06 Å⁻¹ apart. The least direct gap lies at a point near k = (0.05, 0.01, 0.49). Here k is in the reciprocal axes of the conventional cell.", "In r²SCAN+rVV10, a gap as narrow as this crystal's is often half the real one, or less."], "on_the_method": {"known_error": "On compounds with a large volume per atom in our tests, it missed measured formation enthalpies by 0.06 eV per atom and volumes by 1.7% on average. Its competing phases and elements may have used any of our builds. Put on one zero, their energies agreed within 0.13 meV per atom in nine of ten, but about one magnetic run in fifty ended in another state."}}, "run_times": {"relaxation_and_ground_state": ["The learned potential PET-MAD, first guess at the structure, which DFT may not use (3 atoms): 10 s on 4 vCPUs (AMD EPYC).", "r²SCAN+rVV10 single point, 2 runs (3 atoms): 8 s (144 k-points) and 9 s (108 k-points, spin-polarised) on 4 vCPUs (Intel Xeon).", "r²SCAN+rVV10 relaxation, 2 runs (3 atoms, 6 steps): 14 s (240 k-points) and 26 s (450 k-points) on 4 vCPUs (Intel Xeon).", "r²SCAN+rVV10 single point with band energies, 4 runs (3 atoms, 243 k-points): from 8 s (bands at 20 k-points) to 15 s (bands at 174 k-points) on 4 vCPUs (Intel Xeon), summing to 46 s.", "r²SCAN+rVV10+SOC single point with band energies (3 atoms, 144 k-points, bands at 11 k-points): 11 s on 4 vCPUs (Intel Xeon).", "r²SCAN+rVV10+SOC single point with band energies (3 atoms, 144 k-points, with a search for the band edges over many further k-points): 8 s on 16 vCPUs (Intel Xeon).", "Together these used 10 vCPU-minutes."]}}